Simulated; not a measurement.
{"formula": "La4Al2O9", "space_group": "P2_1/c", "property": "surface energy and band edges", "of": {"face": "(0 0 1)", "termination": "2 O, with La at 0.15 Å, La at 0.36 Å, O at 0.70 Å, half a plane of O at 0.85 Å and Al at 2.10 Å beneath it as cut"}, "method": {"name": "r²SCAN on a slab, with HSE06 for the band edges that are marked so", "program": "dft", "known_error": "In our tests on ten faces, ionisation energies were on average 0.4 eV off in HSE06 and 0.8 in r²SCAN, and up to 1.1 and 1.7 too low (MgO), and seven faces' affinities 0.3 and 0.4 eV off on average, and up to 0.9 and 1.2; the surface energy is untested."}, "notes": ["The band edges are the crystal's own, and leave out the face's states in the gap.", "The cut isn't flat, but goes round some atoms.", "The cut breaks 9.1 La–O (2.44 to 2.55 Å) and 4.5 Al–O (1.75 to 1.76 Å) bonds per nm², for the two new faces together.", "The slab is bare and stoichiometric. A learned potential (PET-OMat) chose its cut and starting positions, from which r²SCAN relaxed it, with its middle held. A reconstruction may have been missed.", "The remaining notes are on the crystal's structure and ground state.", "The gap in r²SCAN is typically 20 to 30% too narrow, by our tests."], "caution": "Some of these results are doubtful; see the notes after them.", "structure": {"cell": {"a": 7.946, "b": 11.087, "c": 11.449, "beta": 109.82}, "sites": [["La", "4e", 0.0246, 0.0943, 0.2922], ["La", "4e", 0.1667, 0.6256, 0.5737], ["La", "4e", 0.3369, 0.1262, 0.9173], ["La", "4e", 0.4721, 0.5811, 0.188], ["Al", "4e", 0.1503, 0.1937, 0.6229], ["Al", "4e", 0.2721, 0.6957, 0.8689], ["O", "4e", 0.0633, 0.7392, 0.8778], ["O", "4e", 0.0703, 0.0079, 0.8981], ["O", "4e", 0.1374, 0.2284, 0.4708], ["O", "4e", 0.2029, 0.0445, 0.6748], ["O", "4e", 0.2694, 0.7172, 0.2388], ["O", "4e", 0.281, 0.2156, 0.2471], ["O", "4e", 0.279, 0.5443, 0.8268], ["O", "4e", 0.4146, 0.7336, 0.0172], ["O", "4e", 0.4252, 0, 0.1064]], "relaxed_in": "r²SCAN", "starting_structure": "a calculated one from the Materials Project", "slab": {"atoms": 120, "thickness_A": 21.5, "surface_cell": {"a": 7.95, "b": 11.09, "gamma": 90.0}}}, "values": {"surface_energy_J_per_m2": 1.38, "ionisation_energy_eV": 5.46, "electron_affinity_eV": 0.71, "ionisation_energy_hse06_eV": 6.13, "electron_affinity_hse06_eV": 0.41, "gap_at_face_eV": 3.7, "filled_surface_states_above_valence_top_eV": 0.76, "empty_surface_states_below_conduction_bottom_eV": 0.29, "tensile_surface_stress_averaged_over_directions_N_per_m": 0.7, "outer_atoms_move_out_from_slab_middle_A": {"O": -0.58}}, "ground_state": {"method": "r²SCAN", "program": "dft", "energy_above_hull_meV_per_atom": 12, "magnetic_order": "none"}, "notes_on_the_results": {"notes": ["Relaxing forms new Al–O bonds of 1.93 Å in place of severed ones.", "It moves O atoms by up to 1.6 Å, so the values are of a face that has rearranged, and may no longer end as it was cut.", "The lowest of the face's empty states lies only 1.00 eV under the vacuum level, and so may reach well outside the face."]}, "run_times": {"this_property": ["The learned potential PET-OMat, first guess at the structure, which DFT may not use (60 atoms): 11 s on 4 vCPUs (AMD EPYC).", "The learned potential PET-OMat, screening and relaxations of candidate slabs, 6 runs: from 9 s (at most 128 atoms) to 15 min (at most 128 atoms, 9 faces) on 16 vCPUs (AMD EPYC), summing to 46 min.", "r²SCAN relaxation in a fixed cell, 6 runs (cell with vacuum): from 50 s (60 atoms, 6 k-points, 6 steps) to 4.2 min (300 atoms, 2 k-points, 6 steps) on 16 vCPUs (AMD EPYC), summing to 15 min.", "r²SCAN single point, 12 runs: from 19 s (60 atoms, 18 k-points) to 2.6 min (180 atoms, 6 k-points, cell with vacuum) on 16 vCPUs (AMD EPYC), summing to 12 min.", "r²SCAN single point with band energies, 5 runs: from 11 s (60 atoms, 6 k-points, bands at 1 k-point) to 9.9 min (300 atoms, 2 k-points, bands at 10 k-points, cell with vacuum) on 16 vCPUs (AMD EPYC), summing to 20 min.", "HSE06 single point with band energies (60 atoms, 6 k-points, bands at 1 k-point): 33 s on 32 vCPUs (AMD EPYC).", "HSE06 single point, 3 runs (cell with vacuum): from 1.9 min (60 atoms, 4 k-points) to 9.2 min (180 atoms, 2 k-points) on 16 vCPUs (AMD EPYC), summing to 14 min.", "Together these used 29 vCPU-hours.", "These runs were for 3 cuts of its faces together."]}}